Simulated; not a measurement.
{"formula": "LaBiSe3", "space_group": "P2_1/m", "property": "lattice thermal conductivity", "of": {"temperature_K": 300}, "method": {"name": "the phonons' Boltzmann equation with three-phonon, four-phonon and isotope scattering, and wave-like tunnelling between branches, on forces from r²SCAN+rVV10", "program": "The DFT code, phono3py 4.13 and FourPhonon 1.3, with our own scripts for the force constants", "known_error": "In our test of r²SCAN near 300 K on 44 crystals that are bonded in three dimensions, it lay typically 13% above single crystals' measured values and 50% above polycrystals', and one in ten was off by a factor of 2."}, "notes": ["The crystal is taken as perfectly ordered, and any mixing of its elements on one kind of site, as in a solid solution, would usually lower the conductivity, and greatly if their masses differ widely.", "The conductivity is a mean over directions, for the perfect lattice as it is at 0 K, whether or not that survives to this temperature.", "The force constants were fitted to the forces in 142 randomly displaced supercells, with Born charges found by perturbation theory with r²SCAN.", "The strongest bonds set the cubic forces' share, which says little of a loosely held atom.", "The carriers' medians are weighted by the heat that each mode carries, and that of the free path needn't be the product of the other two. These medians follow whichever modes still carry the heat, so more scattering can raise them.", "Branches are counted from the lowest at each wavevector.", "The phonons' mesh has 945 wavevectors, and a listed mode's share of the heat is that of all its equivalent wavevectors together. The modes nearest Γ also stand for the longer waves that the mesh misses, so their shares, and those of the lowest frequencies, depend on the mesh.", "Tunnelling between branches is in the conductivity, and is left out of the shares of the heat and of the medians.", "An element's sites are numbered in the order in which the structure lists them.", "Wavevectors q are in the reciprocal axes of the conventional cell.", "The vibrations are calculated without spin–orbit coupling, which can shift them with such heavy atoms.", "The remaining notes are on the crystal's structure and ground state.", "Without spin–orbit coupling, the gap in r²SCAN+rVV10 of a compound of Pb, Bi or Po can be far wider than the real one, as it is in PbTe and Bi₂Te₃.", "With spin–orbit coupling a gap in r²SCAN+rVV10 is usually too narrow, so it needn't be nearer the real one than the gap without."], "values": {"conductivity_W_per_m_K": 1.3, "conductivity_by_axis_W_per_m_K": {"a": 0.89, "b": 1.8, "c": 1.2}, "isotopically_pure_conductivity_W_per_m_K": 1.3, "conductivity_in_100_nm_grains_W_per_m_K": 1.0, "conductivity_by_axis_within_one_100_nm_grain_W_per_m_K": {"a": 0.68, "b": 1.4, "c": 0.97}, "frequency_below_which_heat_is_carried_in_100_nm_grains_cm-1": {"50%": 42, "90%": 124}, "percent_of_heat_by_the_lowest_three_branches_in_100_nm_grains": 54, "lattice_thermal_diffusivity_mm2_per_s": 0.94, "isochoric_heat_capacity_MJ_per_m3_K": 1.38, "heat_carriers": {"median_free_path_nm": 17, "median_speed_km_per_s": 1.6, "median_lifetime_ps": 9.4, "percent_of_heat_capacity_that_carries_half_the_heat": 1.2}, "frequency_below_which_heat_is_carried_cm-1": {"50%": 32, "90%": 114}, "percent_of_heat_by_frequency_cm-1": {"0 to 20": 24, "20 to 40": 35, "40 to 60": 15, "60 to 80": 9, "80 to 100": 4, "100 to 120": 4, "120 to 140": 4, "over 140": 5}, "percent_of_heat_by_branch": {"1": 25, "2": 21, "3": 19, "4": 4, "5": 3, "6": 3, "7 to 30": 25}, "modes_that_carry_the_most_heat": [{"branch": 3, "at": "q = (0, 1/15, 0)", "equivalent_wavevectors": 2, "frequency_cm-1": 20, "speed_km_per_s": 3.8, "lifetime_ps": 32, "percent_of_heat": 2.4}, {"branch": 3, "at": "q = (0, 0, 1/7)", "equivalent_wavevectors": 2, "frequency_cm-1": 21, "speed_km_per_s": 3.7, "lifetime_ps": 30, "percent_of_heat": 2.3}, {"branch": 2, "at": "q = (1/9, 1/15, 0)", "equivalent_wavevectors": 4, "frequency_cm-1": 13, "speed_km_per_s": 1.9, "lifetime_ps": 75, "percent_of_heat": 2.3}, {"branch": 1, "at": "q = (1/9, 1/15, 0)", "equivalent_wavevectors": 4, "frequency_cm-1": 11, "speed_km_per_s": 1.7, "lifetime_ps": 95, "percent_of_heat": 2.2}, {"branch": 3, "at": "q = (1/9, 0, 0)", "equivalent_wavevectors": 2, "frequency_cm-1": 15, "speed_km_per_s": 3.4, "lifetime_ps": 44, "percent_of_heat": 2.1}, {"branch": 1, "at": "q = (0, 1/15, 0)", "equivalent_wavevectors": 2, "frequency_cm-1": 10, "speed_km_per_s": 1.8, "lifetime_ps": 120, "percent_of_heat": 2.0}, {"branch": 3, "at": "q = (0, 1/15, 1/7)", "equivalent_wavevectors": 4, "frequency_cm-1": 28, "speed_km_per_s": 3.5, "lifetime_ps": 18, "percent_of_heat": 1.9}, {"branch": 3, "at": "q = (1/9, 0, −1/7)", "equivalent_wavevectors": 2, "frequency_cm-1": 26, "speed_km_per_s": 3.6, "lifetime_ps": 29, "percent_of_heat": 1.7}], "heat_capacity_weighted_anharmonic_linewidth_percent_of_frequency": 3.1, "cubic_forces_at_classical_thermal_displacements_percent_of_harmonic": 20, "four_phonon_percent_of_heat_carrying_phonons_scattering": 6, "tunnelling_percent_of_conductivity": 14}, "structure": {"cell": {"a": 8.231, "b": 4.204, "c": 8.463, "beta": 93.28}, "sites": [["La", "2e", 0.1234, 0.25, 0.2831], ["Bi", "2e", 0.6529, 0.25, 0.1642], ["Se", "2e", 0.1173, 0.25, 0.899], ["Se", "2e", 0.611, 0.25, 0.821], ["Se", "2e", 0.8148, 0.25, 0.4718]], "relaxed_in": "r²SCAN+rVV10", "starting_structure": "a calculated one from the Alexandria database"}, "ground_state": {"method": "r²SCAN+rVV10", "program": "dft", "energy_above_hull_meV_per_atom": 43, "magnetic_order": "none"}, "notes_on_the_results": {"notes": ["The conductivity would be 6% higher without four-phonon scattering, and unchanged in the relaxation-time approximation.", "Our own correction for the longest sound waves, which phono3py's mesh samples poorly, gives 10% of the conductivity.", "The grains' walls are taken to scatter every phonon. The conductivity in grains includes 0.18 W/(m K) of tunnelling, which was calculated again with the walls' scattering added to the modes' widths. The values by axis within one grain include tunnelling.", "Tunnelling isn't calculated again for the mean values without four-phonon scattering and with one isotope of each element, but is held at 0.18 W/(m K).", "By the fitted force constants, the lowest optical mode at Γ is 41 cm⁻¹, with 62% of its kinetic energy on Bi, 23% on Se (12% on Se2) and 15% on La; and the lowest mode of the waves that double the cell, at q = (1/2, 0, 0), is 23 cm⁻¹, moving the atoms mostly along c, with 45% of its kinetic energy on Se (16% on Se1 and 16% on Se2), 28% on Bi and 27% on La. Under 40 cm⁻¹ the fit can be off by tens of cm⁻¹, and can hide a weak instability. A mode can be low because its atoms are heavy, so these shares needn't show which atom is held most loosely.", "A separate calculation of its harmonic spectrum, by frozen waves, found no imaginary mode at its own wavevectors.", "The remaining notes are on the crystal's structure and ground state.", "Another structure of this formula, one from Alexandria in space group Pnma, lies 22 meV per atom below the crystal."]}, "run_times": {"this_property": ["Drawing of randomly displaced supercells: 1 s on 4 vCPUs (AMD EPYC).", "r²SCAN+rVV10 single point, 146 runs: from 6 s (30 atoms, 2×2×2 k-mesh) to 68 s (50 atoms, 18 k-points) on 16 vCPUs, summing to 45 min.", "r²SCAN DFPT permittivity and Born charges with their ground state (10 atoms, 80 k-points, 396-point k-mesh for the density and further k-points of its own for the field's response): 4.2 min on 16 vCPUs (Intel Xeon).", "phono3py and FourPhonon, phonon Boltzmann transport with three-phonon scattering and randomly sampled four-phonon processes, after a fit of force constants to given forces (10 atoms, 945 three-phonon q-points): 4.9 min on 16 vCPUs (AMD EPYC).", "Together these used 14 vCPU-hours."]}}